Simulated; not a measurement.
{"formula": "Pb2Cu(BO3)2", "space_group": "P2_1/c", "property": "electric field gradients and quadrupole couplings", "method": {"name": "r²SCAN+U (U = 3 eV on Cu)", "program": "dft", "known_error": "In our tests on 74 crystals, none a known magnet or with a U, 83 quadrupole couplings lay typically 10% from the measured ones, but small ones can be far off, and in four salts with nearly degenerate d orbitals Fe's Mössbauer splittings were mostly 1.6 to 3 times too large."}, "notes": ["The gradients are for atoms at rest. Vzz is the tensor's principal value of largest size. A coupling is the size of eQVzz/h, for the isotope's tabulated quadrupole moment Q (Stone, IAEA, INDC(NDS)-0833, 2021). A site's number counts its element's sites in the structure's order.", "Spin–orbit coupling is left out, which can move the gradients at and beside Pb. In our tests it moved some heavy elements' by next to nothing, and Bi's in Bi₂Se₃ by over half.", "We haven't compared a gradient at Pb with measurement, so the known error doesn't cover it.", "The gradients are those of the magnetic state, whose order, uneven filling of the orbitals or slight distortion can give a site a gradient or an asymmetry that the structure's symmetry forbids. Where it makes a site's atoms differ, the largest is given. An NQR line leaves out the hyperfine field of that order, which would split it.", "The remaining notes are on the crystal's structure and ground state.", "In our tests on ten oxides and oxychlorides of divalent Cu, the gap in r²SCAN with a U missed measured ones by 0.4 eV on average, and was from 1.0 too narrow to 0.4 too wide.", "r²SCAN+U can choose the wrong magnetic order, or give one to a crystal that really has none.", "Where Cu is beyond divalent, the gap and the moments can be false: r²SCAN with a U gave both to LaCuO₃, whose films are paramagnetic metals (Wang et al., arXiv:2504.07369, 2025)."], "caution": "The crystal's structure or ground state is in some doubt; see the notes after the results.", "values": {"sites": {"Pb": {"Vzz_1e21_V_per_m2": -17.6, "asymmetry": 0.14}, "Cu": {"Vzz_1e21_V_per_m2": -6.98, "asymmetry": 0.16, "Vzz_axis": "at 86° to its shortest bond (to O)", "isotope": "63Cu", "quadrupole_coupling_size_MHz": 37.1, "highest_NQR_line_MHz": 18.6}, "B": {"Vzz_1e21_V_per_m2": 2.63, "asymmetry": 0.1, "isotope": "11B", "quadrupole_coupling_size_MHz": 2.59, "highest_NQR_line_MHz": 1.3}, "O1": {"Vzz_1e21_V_per_m2": 5.21, "asymmetry": 0.41, "isotope": "17O", "quadrupole_coupling_size_MHz": 3.23, "highest_NQR_line_MHz": 0.939}, "O2": {"Vzz_1e21_V_per_m2": 5.3, "asymmetry": 0.74, "isotope": "17O", "quadrupole_coupling_size_MHz": 3.28, "highest_NQR_line_MHz": 0.907}, "O3": {"Vzz_1e21_V_per_m2": -4.12, "asymmetry": 0.76, "isotope": "17O", "quadrupole_coupling_size_MHz": 2.55, "highest_NQR_line_MHz": 0.701}}}, "structure": {"cell": {"a": 5.656, "b": 8.805, "c": 6.204, "beta": 115.32}, "sites": [["Pb", "4e", 0.3065, 0.1086, 0.6609], ["Cu", "2a", 0, 0, 0], ["B", "4e", 0.2354, 0.7487, 0.8433], ["O", "4e", 0.0095, 0.6812, 0.3206], ["O", "4e", 0.2366, 0.5948, 0.7931], ["O", "4e", 0.4721, 0.6776, 0.4151]], "relaxed_in": "r²SCAN+U (U = 3 eV on Cu)", "starting_structure": "a calculated one from the Materials Project"}, "ground_state": {"method": "r²SCAN+U", "program": "dft", "energy_above_hull_meV_per_atom": 0, "magnetic_order": "ferromagnetic", "kind_of_order_is_decided_in_this_method": false}, "notes_on_the_results": {"notes": ["By Löwdin's projections, Cu's d orbitals hold 9.28 electrons, and dxy + dx²−y² − (dxz + dyz)/2 − dz² is −0.61, with z along the axis of Vzz. These counts move charge from anions to cations, so they compare only between sites with like neighbours, and to about 0.03 electron. A positive imbalance makes Vzz more positive, but uneven p orbitals, which aren't counted, often outweigh it.", "The remaining notes are on the crystal's structure and ground state.", "The magnetic order is undecided, since the lowest states are too close to rank with confidence.", "The gap depends on the order: in r²SCAN+U and on the same k-points, another state, with opposed spins and no net moment, has a gap that is 0.19 eV wider.", "The electrons with a U may settle in several states, and this is the lowest that a search found in this cell."]}, "run_times": {"this_property": ["r²SCAN+U single point with electric field gradients (22 atoms, 192 k-points, spin-polarised): 40 s on 16 vCPUs (AMD EPYC).", "r²SCAN+U single point (22 atoms, 192 k-points, spin-polarised): 48 s on 16 vCPUs (AMD EPYC).", "Together these used 23 vCPU-minutes."]}}